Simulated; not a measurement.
{"formula": "GdScO3", "space_group": "Imma", "property": "lattice thermal conductivity", "of": {"temperature_K": 300}, "method": {"name": "harmonic phonons by finite displacements in r²SCAN", "program": "Our DFT code for the forces and phonopy 4.13 for the interpolation, with our own scripts for the force constants and sums", "known_error": "In our tests of r²SCAN, 11 of 136 crystals with a measured structure had an imaginary mode, and in 7 crystals whose lowest mode was at 20i to 73i cm⁻¹, VASP's lay within 9 cm⁻¹ of it."}, "notes": ["Wavevectors q are in the reciprocal axes of the conventional cell. After ≡ comes the shortest equivalent one.", "The remaining notes are on the crystal's structure and ground state.", "The gap in r²SCAN is typically 20 to 30% too narrow, by our tests.", "r²SCAN can choose the wrong magnetic order, or give one to a crystal that really has none."], "caution": "Some of these results are doubtful; see the notes after them.", "structure": {"cell": {"a": 5.622, "b": 8.094, "c": 5.574}, "sites": [["Gd", "4e", 0, 0.25, 0.4702], ["Sc", "4a", 0, 0, 0], ["O", "4e", 0, 0.25, 0.8724], ["O", "8g", 0.25, 0.0737, 0.25]], "relaxed_in": "r²SCAN", "starting_structure": "a calculated one from the Open Quantum Materials Database"}, "values": {"conductivity_W_per_m_K": null}, "ground_state": {"method": "r²SCAN", "program": "our DFT code", "energy_above_hull_meV_per_atom": 54, "magnetic_order": "antiferromagnetic"}, "notes_on_the_results": {"notes": ["No conductivity was calculated, since the Boltzmann equation needs every phonon to be real.", "There are imaginary modes at 3 of the 5 wavevectors that were calculated. The lowest calculated mode is 123i cm⁻¹ at the zone-boundary point q = (0, 0, 1) ≡ (0, 1, 0). It has 53% of its kinetic energy on O and 47% on Gd, and moves the atoms mostly along a. O moves furthest. So the crystal would distort at 0 K, unless zero-point motion prevents it. Heat can make such a structure stable, which harmonic phonons can't show.", "The remaining notes are on the crystal's structure and ground state.", "The crystal lies 54 meV per atom above another structure of this formula, a measured one (COD 1539552) in space group Pnma."]}, "run_times": {"this_property": ["Our DFT code, r²SCAN single point, 13 runs (10 atoms, 4×4×4 k-mesh, spin-polarised): 17 to 27 s each on 4 vCPUs (AMD EPYC), summing to 5.0 min.", "Our DFT code, r²SCAN single point, 33 runs (20 atoms, 32 k-points, spin-polarised): 14 to 20 s each on 16 vCPUs, summing to 8.9 min.", "Our DFT code, PBEsol single point, 2 runs (10 atoms, spin-polarised): 11 s (72 k-points) and 13 s (300 k-points) on 4 vCPUs (AMD EPYC).", "Our DFT code, PBEsol relaxation (10 atoms, 72 k-points, spin-polarised, 6 steps): 10 s on 4 vCPUs (AMD EPYC).", "Our DFT code, PBEsol single point with band energies, 3 runs (10 atoms, 300 k-points, spin-polarised): from 14 s (bands at 19 k-points) to 20 s (bands at 96 k-points) on 4 vCPUs (AMD EPYC), summing to 49 s.", "Our DFT code, PBEsol DFPT permittivity and Born charges with their ground state (10 atoms, 72 k-points, further k-points of its own for the field's response, spin-polarised): 20 s on 16 vCPUs (AMD EPYC).", "phonopy, phonon spectrum and thermal properties from given force constants (10 atoms): 6 s on 4 vCPUs (AMD EPYC).", "phonopy, phonon density of states from given force constants (10 atoms): 3 s on 4 vCPUs (AMD EPYC).", "Together these used 2.9 vCPU-hours."]}}